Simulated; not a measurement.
{"formula": "OsAs2", "space_group": "Pnnm", "property": "lattice thermal conductivity", "of": {"temperature_K": 300}, "method": {"name": "the phonons' Boltzmann equation with three-phonon, four-phonon and isotope scattering, and wave-like tunnelling between branches, on forces from r²SCAN", "program": "The DFT code, phono3py 4.13 and FourPhonon 1.3, with our own scripts for the force constants", "known_error": "In our test of r²SCAN near 300 K on 44 crystals that are bonded in three dimensions, it lay typically 13% above single crystals' measured values and 50% above polycrystals', and one in ten was off by a factor of 2."}, "notes": ["The conductivity is a mean over directions, for the perfect lattice as it is at 0 K, whether or not that survives to this temperature.", "The force constants were fitted to the forces in 156 randomly displaced supercells, with Born charges found by perturbation theory with r²SCAN.", "The strongest bonds set the cubic forces' share, which says little of a loosely held atom.", "The carriers' medians are weighted by the heat that each mode carries, and that of the free path needn't be the product of the other two. These medians follow whichever modes still carry the heat, so more scattering can raise them.", "Branches are counted from the lowest at each wavevector.", "The phonons' mesh has 2,079 wavevectors, and a listed mode's share of the heat is that of all its equivalent wavevectors together. The modes nearest Γ also stand for the longer waves that the mesh misses, so their shares, and those of the lowest frequencies, depend on the mesh.", "The grains' walls are taken to scatter every phonon. The values by axis within one grain include tunnelling.", "Wavevectors q are in the reciprocal axes of the conventional cell.", "The values leave out spin–orbit coupling."], "values": {"conductivity_W_per_m_K": 29, "conductivity_by_axis_W_per_m_K": {"a": 28, "b": 30, "c": 31}, "isotopically_pure_conductivity_W_per_m_K": 30, "conductivity_in_100_nm_grains_W_per_m_K": 16, "conductivity_by_axis_within_one_100_nm_grain_W_per_m_K": {"a": 14, "b": 16, "c": 18}, "frequency_below_which_heat_is_carried_in_100_nm_grains_cm-1": {"50%": 122, "90%": 219}, "percent_of_heat_by_the_lowest_three_branches_in_100_nm_grains": 53, "lattice_thermal_diffusivity_mm2_per_s": 13, "isochoric_heat_capacity_MJ_per_m3_K": 2.24, "heat_carriers": {"median_free_path_nm": 61, "median_speed_km_per_s": 2.8, "median_lifetime_ps": 22, "percent_of_heat_capacity_that_carries_half_the_heat": 3.1}, "frequency_below_which_heat_is_carried_cm-1": {"50%": 94, "90%": 204}, "percent_of_heat_by_frequency_cm-1": {"0 to 25": 5, "25 to 50": 19, "50 to 75": 15, "75 to 100": 15, "100 to 125": 13, "125 to 150": 11, "150 to 175": 6, "175 to 200": 5, "200 to 225": 7, "over 225": 5}, "percent_of_heat_by_branch": {"1": 25, "2": 19, "3": 24, "4": 7, "5": 5, "6": 2, "7 to 18": 18}, "modes_that_carry_the_most_heat": [{"branch": 1, "at": "q = (0, 0, 1/21)", "equivalent_wavevectors": 2, "frequency_cm-1": 15, "speed_km_per_s": 2.8, "lifetime_ps": 900, "percent_of_heat": 1.6}, {"branch": 3, "at": "q = (0, 1/9, 1/21)", "equivalent_wavevectors": 4, "frequency_cm-1": 43, "speed_km_per_s": 5.5, "lifetime_ps": 110, "percent_of_heat": 1.5}, {"branch": 3, "at": "q = (1/11, 0, 0)", "equivalent_wavevectors": 2, "frequency_cm-1": 32, "speed_km_per_s": 5.6, "lifetime_ps": 200, "percent_of_heat": 1.5}, {"branch": 2, "at": "q = (1/11, 1/9, 0)", "equivalent_wavevectors": 4, "frequency_cm-1": 29, "speed_km_per_s": 3.5, "lifetime_ps": 250, "percent_of_heat": 1.3}, {"branch": 3, "at": "q = (1/11, 1/9, 1/21)", "equivalent_wavevectors": 8, "frequency_cm-1": 56, "speed_km_per_s": 5.6, "lifetime_ps": 53, "percent_of_heat": 1.2}, {"branch": 1, "at": "q = (1/11, 1/9, 1/21)", "equivalent_wavevectors": 8, "frequency_cm-1": 30, "speed_km_per_s": 3.1, "lifetime_ps": 160, "percent_of_heat": 1.1}, {"branch": 3, "at": "q = (0, 0, 1/21)", "equivalent_wavevectors": 2, "frequency_cm-1": 27, "speed_km_per_s": 5.2, "lifetime_ps": 180, "percent_of_heat": 1.1}, {"branch": 3, "at": "q = (0, 1/9, 0)", "equivalent_wavevectors": 2, "frequency_cm-1": 38, "speed_km_per_s": 6.2, "lifetime_ps": 96, "percent_of_heat": 1.0}], "heat_capacity_weighted_anharmonic_linewidth_percent_of_frequency": 0.34, "cubic_forces_at_classical_thermal_displacements_percent_of_harmonic": 11, "four_phonon_percent_of_heat_carrying_phonons_scattering": 4, "tunnelling_percent_of_conductivity": 0}, "structure": {"cell": {"a": 5.42, "b": 6.208, "c": 3.041}, "sites": [["Os", "2a", 0, 0, 0], ["As", "4g", 0.171, 0.3664, 0]], "relaxed_in": "r²SCAN", "starting_structure": "a measured one from the Crystallography Open Database"}, "ground_state": {"method": "r²SCAN", "program": "dft", "energy_above_hull_meV_per_atom": 0, "magnetic_order": "none"}, "notes_on_the_results": {"notes": ["The conductivity would be 5% higher without four-phonon scattering, and 2% lower in the relaxation-time approximation.", "Our own correction for the longest sound waves, which phono3py's mesh samples poorly, gives 7% of the conductivity.", "By the fitted force constants, the lowest optical mode at Γ is 136 cm⁻¹, moving the atoms mostly along c, with 61% of its kinetic energy on Os and 39% on As; and the lowest mode of the waves that double the cell, at q = (0, 1/2, 0), is 78 cm⁻¹, moving the atoms mostly along c, with 54% of its kinetic energy on Os and 46% on As. A mode can be low because its atoms are heavy, so these shares needn't show which atom is held most loosely.", "A separate calculation of its harmonic spectrum, by frozen waves, found no imaginary mode at its own wavevectors.", "The remaining notes are on the crystal's structure and ground state.", "At its size, the gap in r²SCAN is typically 20 to 40% too narrow, by our tests, and can be under half the real one."]}, "run_times": {"this_property": ["Drawing of randomly displaced supercells: 2 s on 4 vCPUs (AMD EPYC).", "r²SCAN single point, 158 runs: from 11 s (18 atoms, 18 k-points) to 43 s (30 atoms, 18 k-points) on 4 vCPUs (AMD EPYC), summing to 56 min.", "r²SCAN single point, 2 runs (30 atoms, 3×3×3 k-mesh): 13 to 27 s each on 16 vCPUs.", "r²SCAN DFPT permittivity and Born charges with their ground state (6 atoms, 224 k-points, further k-points of its own for the field's response): 44 s on 16 vCPUs (Intel Xeon).", "phono3py and FourPhonon, phonon Boltzmann transport with three-phonon scattering and randomly sampled four-phonon processes, after a fit of force constants to given forces (6 atoms, 2,079 three-phonon q-points): 6.0 min on 16 vCPUs (AMD EPYC).", "Together these used 5.7 vCPU-hours."]}}